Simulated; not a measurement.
{"material": "amorphous SiO₂/largely crystalline HfO₂ with an oxide layer of 75% Zr and 25% Sn", "family": "dipole layers between amorphous silica and largely crystalline hafnia", "design": {"dopant": "Zr", "codopant": "Sn", "share": 25}, "added_cations_1e14_per_cm2": {"Sn": 1.81, "Zr": 5.44}, "method": "Learned potentials made this structure. NEP89 quenched the two films, and PET-MAD relaxed them, and then, with every mass set to 25 u, melted the middle of the stack at 5000 K, held it at 3200 K for 4.5 ps, cooled it to 1400 K in 9 ps and then to 100 K, and relaxed it. r²SCAN at 500 eV (PAW, Γ point, dipole correction) then relaxed it for up to 12 steps, towards 0.12 eV/Å. Atoms tagged 0 stayed where the potentials put them, and those tagged 2 moved as one body. The undoped stacks' and crystalline oxides' values were calculated beforehand in the DFT code, with the same PAW files. A threshold shift is the vacuum step of a blank, which is the same stack with a layer of HfO₂, less this stack's.", "check_against_measurements": "This method missed its check: for six elements, differences between mean shifts were 0.32 V off, where 0.25 was allowed and predicting no change gives 0.44. That supports a large change's direction, and not its size. The other quantities are unchecked. No measured shift was compared for Sn. No measured shift was compared for Zr.", "limits": "There is no silicon channel, gate metal or fixed charge, and the layer was put at the interface by hand. The potentials have no explicit long-range electrostatics. PET-MAD's energies favour large dipoles more than r²SCAN's do, so it probably exaggerates differences between layers. The slab's free faces can set its gap. The melt's height is fixed by an assumed volume for each oxide, which the added thickness mostly repeats.", "note": "This is one small glass. Its step scatters from glass to glass by 0.6 to 1.2 V, depending on the layer, so only the mean of many is a prediction. A state's shares are as the DFT code divides it among the atoms, and another division would give other shares.", "zero_of_the_shifts": "The blank only adds HfO₂ to HfO₂, which should shift nothing, yet its vacuum step lies 0.26 ± 0.05 V from that of the stack with no layer, for an unknown cause. So the zero of these shifts is unsure by about that much, and those from the blank were mostly more negative than the measured ones. This layer's mean shift is negative from the blank and positive from the stack with no layer, so the calculation doesn't show which way it moves a threshold.", "threshold_shift_of_all_cells_V": {"mean": -0.15, "standard_error": 0.069, "cells": 124, "mean_from_the_stack_with_no_layer": 0.107}, "r2SCAN": {"vacuum_step_hafnia_less_silica_eV": 0.269, "slab_gap_eV": 1.781, "highest_filled_state_shares": {"O": 0.94, "Si": 0.0, "Hf": 0.05, "Zr": 0.0, "Sn": 0.0}, "lowest_empty_state_shares": {"O": 0.54, "Si": 0.14, "Hf": 0.01, "Zr": 0.0, "Sn": 0.32}, "threshold_shift_V": -1.857, "largest_force_left_eV_per_angstrom": 0.081, "dopants": {"Sn": {"effective_coordination_number": 4.7, "oxygen_bond_angstrom": 2.041, "share_of_its_oxygens_on_Si": 0.8, "share_of_its_oxygens_on_Hf": 0.2}, "Zr": {"effective_coordination_number": 4.68, "oxygen_bond_angstrom": 2.041, "share_of_its_oxygens_on_Si": 0.26, "share_of_its_oxygens_on_Hf": 0.57}}, "Si_O_Si_bridges": 41, "oxygens_on_one_Si": 13, "O_O_bonds": 0}, "structure_from_the_learned_potentials": {"cell_angstrom": [10.5, 10.5, 29.0], "elements": "O Si O O Si O O O O O O O Si Si O O Si Si O O Si O O O O O O Si Si O Si Si O Si Si Si O Si O O O Si Si O O O O O Si Si O O Si Si O O O O O O Si O O O O Si O O O O Si O O O O Hf O O Hf O O O O O O O Hf O O O O O O Hf O O O O Hf O O O Hf Hf O O Hf Hf O O O O O O O O Hf O Hf O Hf Hf O Hf O Hf O Hf O Hf Hf O Hf O O Hf O Hf Hf O O Hf O Hf O O O O O O Zr Zr O O O O O O O Zr Sn Zr O Sn O Zr O Zr", "tags": "111010100010011100000100100111111011000101011111000100100001010010110010122222112211112221212122112212111122211111121222122221212111212122211211111111111111111111111111", "positions_angstrom": [[4.78, 4.162, 10.353], [2.217, 8.204, 11.906], [0.207, 2.314, 11.501], [10.174, 3.996, 5.143], [1.521, 5.488, 13.138], [6.128, 1.006, 5.621], [8.561, 8.111, 11.844], [4.032, 7.667, 8.244], [0.287, 7.834, 7.459], [8.171, 8.088, 7.808], [5.15, 0.756, 12.199], [9.475, 1.37, 5.534], [5.433, 10.312, 6.515], [3.819, 3.377, 9.278], [9.897, 8.849, 9.803], [9.379, 0.157, 11.855], [9.619, 8.668, 8.208], [2.504, 10.096, 6.776], [2.319, 4.42, 5.521], [2.261, 8.677, 5.974], [0.765, 8.012, 5.914], [6.986, 7.16, 9.858], [1.303, 0.606, 6.404], [10.314, 9.224, 5.303], [6.807, 6.166, 12.162], [5.412, 8.695, 6.197], [7.575, 3.194, 5.445], [5.376, 7.752, 15.096], [4.781, 9.73, 11.639], [4.759, 1.924, 9.426], [7.089, 7.56, 11.419], [9.499, 1.696, 12.395], [10.333, 4.124, 9.69], [4.936, 7.294, 6.94], [6.071, 5.382, 13.36], [0.96, 3.522, 10.697], [6.409, 2.52, 7.747], [6.594, 1.3, 8.808], [6.242, 6.45, 7.387], [2.314, 3.058, 9.89], [8.523, 5.543, 8.367], [9.731, 9.141, 11.396], [10.264, 0.127, 6.188], [7.253, 1.501, 10.206], [2.262, 4.679, 14.303], [3.371, 9.275, 12.372], [0.088, 6.063, 13.637], [6.017, 8.701, 11.807], [9.132, 2.937, 5.851], [0.816, 5.0, 5.775], [6.099, 10.469, 7.998], [2.401, 8.014, 10.304], [6.217, 2.586, 6.122], [9.75, 4.507, 8.24], [4.382, 7.806, 16.366], [9.269, 3.171, 7.455], [0.504, 5.069, 7.373], [4.152, 6.164, 6.063], [0.719, 6.55, 5.211], [4.457, 9.637, 10.056], [3.755, 4.588, 6.294], [1.438, 3.893, 19.802], [2.544, 9.824, 8.369], [3.454, 4.271, 7.858], [0.64, 8.711, 12.192], [7.463, 6.754, 8.38], [5.097, 6.452, 14.097], [8.048, 2.567, 12.347], [3.888, 0.28, 6.374], [4.923, 3.544, 5.795], [3.371, 8.756, 9.24], [9.679, 10.195, 7.65], [9.17, 7.488, 20.184], [2.77, 2.303, 21.837], [0.044, 2.295, 22.032], [4.174, 7.545, 22.327], [2.802, 0.546, 23.788], [8.054, 0.547, 23.789], [0.004, 4.116, 18.467], [9.717, 1.93, 14.036], [0.038, 5.792, 22.036], [8.048, 4.046, 23.803], [1.168, 5.851, 18.196], [6.668, 4.054, 19.825], [6.383, 2.271, 18.101], [6.588, 5.656, 17.744], [9.421, 4.042, 22.328], [2.798, 4.044, 23.798], [0.363, 0.54, 23.847], [3.99, 0.582, 20.198], [2.761, 5.789, 21.84], [3.943, 4.042, 20.161], [8.011, 5.79, 21.842], [7.726, 5.74, 19.747], [8.02, 2.306, 21.842], [0.044, 9.29, 22.028], [6.453, 9.388, 17.855], [6.618, 0.507, 19.851], [1.511, 2.294, 23.42], [8.05, 7.543, 23.793], [3.897, 7.569, 20.16], [5.609, 7.55, 23.857], [5.049, 7.62, 18.379], [10.466, 7.477, 18.545], [6.523, 1.734, 14.756], [9.198, 4.07, 20.182], [4.174, 4.046, 22.327], [6.762, 2.298, 23.424], [5.29, 9.294, 22.036], [1.339, 7.55, 20.079], [9.048, 0.506, 20.228], [1.354, 8.845, 17.925], [6.635, 7.511, 19.692], [9.059, 8.984, 18.112], [4.506, 4.008, 16.384], [0.359, 7.543, 23.852], [5.123, 3.964, 18.346], [5.614, 0.546, 23.85], [9.426, 7.541, 22.324], [5.607, 4.046, 23.856], [7.827, 9.365, 19.704], [4.18, 0.548, 22.324], [2.798, 7.543, 23.795], [6.758, 5.795, 23.428], [5.295, 2.298, 22.034], [7.903, 2.206, 19.637], [5.287, 5.798, 22.041], [2.574, 2.173, 19.804], [2.768, 9.293, 21.839], [2.589, 5.8, 19.729], [4.929, 0.723, 14.525], [8.846, 3.791, 15.958], [1.51, 9.29, 23.42], [5.375, 9.214, 14.383], [8.02, 9.293, 21.84], [2.382, 9.321, 19.788], [0.356, 4.042, 23.854], [9.431, 0.542, 22.322], [6.76, 9.295, 23.422], [1.247, 0.615, 16.25], [9.11, 5.69, 18.19], [1.506, 5.79, 23.424], [4.048, 5.835, 18.351], [5.171, 0.61, 18.389], [3.766, 2.271, 18.204], [8.526, 0.632, 16.398], [3.377, 1.928, 14.416], [9.54, 7.234, 16.241], [1.072, 3.303, 16.856], [4.336, 0.318, 16.388], [0.035, 7.866, 14.532], [10.14, 1.754, 16.316], [9.153, 9.216, 14.555], [7.246, 4.992, 14.459], [6.925, 7.494, 15.674], [5.649, 3.862, 12.911], [1.788, 8.524, 15.05], [1.452, 0.578, 19.63], [9.441, 2.377, 18.219], [2.859, 3.358, 15.666], [7.884, 3.034, 14.358], [2.559, 9.612, 16.503], [1.373, 4.628, 11.775], [5.786, 2.618, 11.303], [3.816, 9.35, 18.345], [8.155, 9.221, 16.322], [2.385, 6.824, 12.692], [8.024, 5.743, 16.341]]}, "structure_after_r2SCAN": {"cell_angstrom": [10.5, 10.5, 29.0], "elements": "O Si O O Si O O O O O O O Si Si O O Si Si O O Si O O O O O O Si Si O Si Si O Si Si Si O Si O O O Si Si O O O O O Si Si O O Si Si O O O O O O Si O O O O Si O O O O Si O O O O Hf O O Hf O O O O O O O Hf O O O O O O Hf O O O O Hf O O O Hf Hf O O Hf Hf O O O O O O O O Hf O Hf O Hf Hf O Hf O Hf O Hf O Hf Hf O Hf O O Hf O Hf Hf O O Hf O Hf O O O O O O Zr Zr O O O O O O O Zr Sn Zr O Sn O Zr O Zr", "tags": "111010100010011100000100100111111011000101011111000100100001010010110010122222112211112221212122112212111122211111121222122221212111212122211211111111111111111111111111", "positions_angstrom": [[4.556, 4.021, 10.405], [2.245, 8.016, 11.863], [0.292, 2.124, 11.429], [10.174, 3.996, 5.143], [1.668, 5.246, 12.99], [6.128, 1.006, 5.621], [8.582, 7.947, 11.812], [4.032, 7.667, 8.244], [0.287, 7.834, 7.459], [8.171, 8.088, 7.808], [5.137, 0.575, 12.18], [9.475, 1.37, 5.534], [5.433, 10.312, 6.515], [3.716, 3.287, 9.216], [9.909, 8.773, 9.796], [9.484, -0.025, 11.866], [9.619, 8.668, 8.208], [2.504, 10.096, 6.776], [2.319, 4.42, 5.521], [2.261, 8.677, 5.974], [0.765, 8.012, 5.914], [6.958, 7.082, 9.851], [1.303, 0.606, 6.404], [10.314, 9.224, 5.303], [6.912, 5.951, 12.124], [5.412, 8.695, 6.197], [7.575, 3.194, 5.445], [5.477, 7.447, 15.005], [4.792, 9.543, 11.639], [4.691, 1.848, 9.341], [7.112, 7.383, 11.429], [9.668, 1.499, 12.425], [10.299, 4.057, 9.686], [4.936, 7.294, 6.94], [6.19, 5.106, 13.303], [0.956, 3.345, 10.593], [6.409, 2.52, 7.747], [6.594, 1.3, 8.808], [6.242, 6.45, 7.387], [2.199, 2.846, 9.649], [8.523, 5.543, 8.367], [9.775, 8.961, 11.412], [10.264, 0.127, 6.188], [7.154, 1.526, 10.248], [2.425, 4.454, 14.152], [3.384, 9.087, 12.351], [0.203, 5.754, 13.461], [6.019, 8.509, 11.796], [9.132, 2.937, 5.851], [0.816, 5.0, 5.775], [6.099, 10.469, 7.998], [2.372, 7.953, 10.245], [6.217, 2.586, 6.122], [9.75, 4.507, 8.24], [4.49, 7.42, 16.279], [9.269, 3.171, 7.455], [0.504, 5.069, 7.373], [4.152, 6.164, 6.063], [0.719, 6.55, 5.211], [4.472, 9.554, 10.056], [3.755, 4.588, 6.294], [1.552, 3.396, 19.634], [2.544, 9.824, 8.369], [3.454, 4.271, 7.858], [0.672, 8.466, 12.171], [7.463, 6.754, 8.38], [5.185, 6.16, 14.01], [8.277, 2.382, 12.439], [3.888, 0.28, 6.374], [4.923, 3.544, 5.795], [3.352, 8.735, 9.235], [9.679, 10.195, 7.65], [9.296, 7.035, 20.091], [2.901, 1.824, 21.749], [0.176, 1.815, 21.943], [4.306, 7.065, 22.239], [2.934, 0.066, 23.7], [8.185, 0.067, 23.7], [0.084, 3.672, 18.337], [9.972, 1.624, 14.061], [0.169, 5.312, 21.948], [8.179, 3.566, 23.714], [1.272, 5.385, 18.096], [6.792, 3.634, 19.699], [6.53, 1.808, 18.034], [6.667, 5.369, 17.677], [9.552, 3.562, 22.239], [2.93, 3.564, 23.709], [0.495, 0.06, 23.758], [4.115, 0.104, 20.12], [2.893, 5.309, 21.752], [4.058, 3.585, 20.08], [8.143, 5.31, 21.753], [7.847, 5.317, 19.677], [8.152, 1.826, 21.753], [0.176, 8.81, 21.94], [6.617, 8.959, 17.76], [6.755, 0.047, 19.787], [1.643, 1.814, 23.331], [8.182, 7.063, 23.704], [4.027, 7.076, 20.068], [5.741, 7.07, 23.769], [5.197, 7.115, 18.315], [10.6, 7.023, 18.466], [6.589, 1.478, 14.7], [9.322, 3.603, 20.061], [4.306, 3.566, 22.238], [6.894, 1.818, 23.336], [5.422, 8.814, 21.947], [1.459, 7.066, 20.005], [9.189, 0.046, 20.127], [1.557, 8.299, 17.83], [6.754, 7.092, 19.652], [9.228, 8.579, 18.021], [4.643, 3.583, 16.304], [0.491, 7.063, 23.764], [5.228, 3.487, 18.288], [5.745, 0.066, 23.761], [9.557, 7.061, 22.236], [5.738, 3.566, 23.768], [7.975, 8.916, 19.629], [4.311, 0.068, 22.235], [2.93, 7.063, 23.706], [6.889, 5.315, 23.339], [5.427, 1.819, 21.946], [8.058, 1.742, 19.544], [5.419, 5.318, 21.952], [2.684, 1.685, 19.726], [2.9, 8.813, 21.75], [2.694, 5.314, 19.642], [5.005, 0.446, 14.541], [8.918, 3.512, 15.997], [1.642, 8.81, 23.331], [5.408, 8.925, 14.323], [8.152, 8.813, 21.752], [2.539, 8.828, 19.708], [0.488, 3.562, 23.765], [9.562, 0.062, 22.234], [6.892, 8.815, 23.333], [1.369, 0.038, 16.218], [9.208, 5.28, 18.105], [1.638, 5.31, 23.335], [4.138, 5.365, 18.251], [5.302, 0.153, 18.347], [3.922, 1.821, 18.162], [8.618, 0.281, 16.228], [3.442, 1.625, 14.35], [9.662, 6.821, 16.153], [1.195, 2.864, 16.679], [4.428, -0.064, 16.346], [0.144, 7.495, 14.478], [10.371, 1.243, 16.246], [9.272, 8.843, 14.487], [7.342, 4.644, 14.386], [7.034, 7.187, 15.535], [5.667, 3.639, 12.815], [1.941, 8.092, 14.916], [1.603, 0.073, 19.496], [9.623, 1.883, 18.12], [2.958, 3.114, 15.532], [8.056, 2.683, 14.418], [2.764, 9.066, 16.433], [1.568, 4.395, 11.62], [5.535, 2.433, 11.27], [3.998, 8.877, 18.282], [8.264, 8.878, 16.272], [2.496, 6.595, 12.528], [8.106, 5.427, 16.277]]}, "run_times": ["melt and quench of 2 cells with the learned potential PET-MAD, 64 runs (168 atoms): 4,384 to 7,392 s each on 4 vCPUs (AMD EPYC).", "r²SCAN relaxation, 128 runs (168 atoms): 112 to 1,447 s each on 16 vCPUs (AMD EPYC, Intel Xeon).", "HSE06 single point, 4 runs (168 atoms): 461 to 690 s each on 16 vCPUs (AMD EPYC, Intel Xeon)."]}